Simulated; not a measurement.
{"series": "Exchange of hydroxide, oxide or water for Cl⁻, and a proton, to give Nb(V) with 2 × chloride, at a net charge of q", "what_changes": "the net charge q, by protons", "about": "These values are gathered from the members' own records, and the series may have further members that aren't given here. A pair of members is compared in the methods that have both. The methods disagree on it if two put it in opposite orders, each by more than any stated margin, and it's otherwise too close to tell if one is within that margin. Signs are counted likewise. A percentage is null where the mean size is within the margin. Agreement between methods doesn't show that they're right.", "quantities": [{"quantity": "log₁₀ K of exchange, with 12 outer waters", "methods_and_checks": ["Single points in def2-TZVPD and SMD water, with any CCSD(T) in a local approximation (DLPNO) and near its basis limit, on B3LYP-D4's structures and vibrations of the lowest forms that a learned potential proposed, at 25 °C. Any CCSD(T) has ωB97M-V's outer waters. All methods share their arrangements, which scatter by about 6 kJ/mol a solute, so small differences between members may be chance. We found too few measured constants of this sort to check it. As a rough guide, this is the check of our binding constants. Against 553 binding constants that were measured, or follow from measured constants, ωB97M-V's values with 12 outer waters were 2.5 powers of ten off on average (50% of their mean size), with a mean error of +1.8.", "The local approximation can err more for a metal's oxo ions than for other species. On seven such reactions it was within 0.04 eV of canonical CCSD(T) for four, and off by 1.0, 2.2 and 2.3 powers of ten for the rest, the last being for HMnO₄'s pKa with no outer waters, which it puts at −2.0 against the canonical −4.3 (about 50% off)."], "members": [{"member": "q = 0", "note": "[NbOCl(OH)₂(H₂O)₂] + Cl⁻ + H⁺ ⇌ [NbOCl₂(OH)(H₂O)₂] + H₂O.", "ωB97M-V": -1.2, "PBE0-D3(BJ)": -1.9, "r²SCAN-D4": -2.3, "CCSD(T)": 1.5}, {"member": "q = −1", "note": "[NbOCl(OH)₃(H₂O)]⁻ + Cl⁻ + H⁺ ⇌ [NbOCl₂(OH)₂(H₂O)]⁻ + H₂O.", "ωB97M-V": -1.8, "PBE0-D3(BJ)": -3.0, "r²SCAN-D4": -4.4, "CCSD(T)": 0.9}], "agreement": {"margin": 0.5, "all methods": {"on_each_member's_sign": {"agree": 0, "disagree": 2}, "on_each_pair's_order": {"agree": 1, "disagree": 0}}, "PBE0-D3(BJ) against ωB97M-V": {"on_each_member's_sign": {"agree": 2, "disagree": 0}, "on_each_pair's_order": {"agree": 1, "disagree": 0}, "mean_difference": -0.95, "mean_absolute_difference_as_percent_of_the_mean_size": 63.3, "mean_absolute_difference_in_changes_between_members_as_percent_of_their_mean_size": 83.3}, "r²SCAN-D4 against ωB97M-V": {"on_each_member's_sign": {"agree": 2, "disagree": 0}, "on_each_pair's_order": {"agree": 1, "disagree": 0}, "mean_difference": -1.85, "mean_absolute_difference_as_percent_of_the_mean_size": 123.3, "mean_absolute_difference_in_changes_between_members_as_percent_of_their_mean_size": 250.0}, "CCSD(T) against ωB97M-V": {"on_each_member's_sign": {"agree": 0, "disagree": 2}, "on_each_pair's_order": {"agree": 1, "disagree": 0}, "mean_difference": 2.7, "mean_absolute_difference_as_percent_of_the_mean_size": 180.0, "mean_absolute_difference_in_changes_between_members_as_percent_of_their_mean_size": 0.0}}}, {"quantity": "log₁₀ K of exchange, with no outer waters", "methods_and_checks": ["Single points in def2-TZVPD and SMD water, with any CCSD(T) in a local approximation (DLPNO) and near its basis limit, on B3LYP-D4's structures and vibrations of the lowest forms that a learned potential proposed, at 25 °C. Each species' form was chosen by ωB97M-V, allowing for outer waters, and so needn't be its lowest without them, or in another method. We found too few measured constants of this sort to check it. As a rough guide, this is the check of our binding constants. Against 553 binding constants that were measured, or follow from measured constants, ωB97M-V's values with no outer waters were 9.3 powers of ten off on average (185% of their mean size), with a mean error of +9.3.", "The local approximation can err more for a metal's oxo ions than for other species. On seven such reactions it was within 0.04 eV of canonical CCSD(T) for four, and off by 1.0, 2.2 and 2.3 powers of ten for the rest, the last being for HMnO₄'s pKa with no outer waters, which it puts at −2.0 against the canonical −4.3 (about 50% off)."], "members": [{"member": "q = 0", "note": "[NbOCl(OH)₂(H₂O)₂] + Cl⁻ + H⁺ ⇌ [NbOCl₂(OH)(H₂O)₂] + H₂O.", "ωB97M-V": 3.3, "PBE0-D3(BJ)": 6.9, "r²SCAN-D4": 5.5, "LC-ωPBE-D3(BJ)": 6.6, "CCSD(T)": 7.5}, {"member": "q = −1", "note": "[NbOCl(OH)₃(H₂O)]⁻ + Cl⁻ + H⁺ ⇌ [NbOCl₂(OH)₂(H₂O)]⁻ + H₂O.", "ωB97M-V": 6.3, "PBE0-D3(BJ)": 10.0, "r²SCAN-D4": 8.6, "LC-ωPBE-D3(BJ)": 9.7, "CCSD(T)": 10.6}], "agreement": {"margin": 0.5, "all methods": {"on_each_member's_sign": {"agree": 2, "disagree": 0}, "on_each_pair's_order": {"agree": 1, "disagree": 0}}, "PBE0-D3(BJ) against ωB97M-V": {"on_each_member's_sign": {"agree": 2, "disagree": 0}, "on_each_pair's_order": {"agree": 1, "disagree": 0}, "mean_difference": 3.65, "mean_absolute_difference_as_percent_of_the_mean_size": 76.0, "mean_absolute_difference_in_changes_between_members_as_percent_of_their_mean_size": 3.3}, "r²SCAN-D4 against ωB97M-V": {"on_each_member's_sign": {"agree": 2, "disagree": 0}, "on_each_pair's_order": {"agree": 1, "disagree": 0}, "mean_difference": 2.25, "mean_absolute_difference_as_percent_of_the_mean_size": 46.9, "mean_absolute_difference_in_changes_between_members_as_percent_of_their_mean_size": 3.3}, "LC-ωPBE-D3(BJ) against ωB97M-V": {"on_each_member's_sign": {"agree": 2, "disagree": 0}, "on_each_pair's_order": {"agree": 1, "disagree": 0}, "mean_difference": 3.35, "mean_absolute_difference_as_percent_of_the_mean_size": 69.8, "mean_absolute_difference_in_changes_between_members_as_percent_of_their_mean_size": 3.3}, "CCSD(T) against ωB97M-V": {"on_each_member's_sign": {"agree": 2, "disagree": 0}, "on_each_pair's_order": {"agree": 1, "disagree": 0}, "mean_difference": 4.25, "mean_absolute_difference_as_percent_of_the_mean_size": 88.5, "mean_absolute_difference_in_changes_between_members_as_percent_of_their_mean_size": 3.3}}}, {"quantity": "the product's shortest bond from the centre to that ligand, in Å", "methods_and_checks": ["B3LYP-D4 in C-PCM water, with no outer waters. Each species' form was chosen by ωB97M-V, allowing for outer waters, and so needn't be its lowest without them, or in another method."], "members": [{"member": "q = 0", "note": "In [NbOCl₂(OH)(H₂O)₂].", "B3LYP-D4": 2.419}, {"member": "q = −1", "note": "In [NbOCl₂(OH)₂(H₂O)]⁻.", "B3LYP-D4": 2.488}]}]}